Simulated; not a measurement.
{"formula": "CrRu4Ga3", "space_group": "I4/mmm", "property": "magnetic moments under pressure", "method": {"name": "r²SCAN, from cells of slightly less and more volume with the shape and atoms relaxed, at 0 K", "program": "dft", "known_error": "In our tests of r²SCAN on three strongly magnetic metals, the net moment's fall with pressure was within 12% of the measured one in two of them, but three times too small in YFe₂, and in 29 crystals whose d ln m/d ln V was 1 or more, another meta-GGA found no magnetic order in half, and typically differed by a factor of two in the rest."}, "notes": ["The remaining notes are on the crystal's structure and ground state.", "r²SCAN puts the magnetic metals Cr, Fe and Co too low in energy beside many of their compounds, so one that has been made can seem unstable, most of all where that element is among its competing phases.", "r²SCAN can give a metal moments that are too large, or that the real one lacks, and can choose the wrong order."], "structure": {"cell": {"a": 4.243, "c": 11.956}, "sites": [["Cr", "2a", 0, 0, 0], ["Ru", "8g", 0, 0.5, 0.1268], ["Ga", "2b", 0, 0, 0.5], ["Ga", "4e", 0, 0, 0.249]], "relaxed_in": "r²SCAN", "starting_structure": "a calculated one from the Alexandria database"}, "values": {"log_moment_slope_with_log_volume": 2.55, "hydrostatic_bulk_modulus_GPa": 220}, "ground_state": {"method": "r²SCAN", "program": "dft", "energy_above_hull_meV_per_atom": 2, "magnetic_order": "ferromagnetic"}, "notes_on_the_results": {"notes": ["With 2% less and more volume (steps of 0.02 in ln V), and the shape and atoms relaxed, in the same magnetic order, the pressure changes by +4.59 and −4.19 GPa, which is a bulk modulus of 220 GPa. Each 1% of volume changes a by 0.34% and c by 0.32%.", "The integral of the spin density's size, which is 0.52 μB per atom, changes by −5.22% when squeezed and by +4.98% when stretched, so d ln m/d ln V is 2.55. The net moment changes by +0.013 and −0.018 μB per formula unit."]}, "run_times": {"this_property": ["r²SCAN relaxation in a fixed cell, 5 runs (8 atoms, 864 k-points, spin-polarised): from 13 s (2 steps) to 18 s (3 steps) on 16 vCPUs (AMD EPYC), summing to 76 s."]}}